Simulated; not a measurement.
{"material": "amorphous SiO₂/largely crystalline HfO₂ with an oxide layer of 50% La and 50% Na, at 10.9×10¹⁴ cations/cm²", "family": "thinner and thicker dipole layers between amorphous silica and largely crystalline hafnia", "design": {"dopant": "Na", "codopant": "La", "share": 50, "cations": 12}, "added_cations_1e14_per_cm2": {"La": 5.44, "Na": 5.44}, "method": "Learned potentials made this structure. NEP89 quenched the two films, and PET-MAD relaxed them, and then, with every mass set to 25 u, melted the middle of the stack at 5000 K, held it at 3200 K for 4.5 ps, cooled it to 1400 K in 9 ps and then to 100 K, and relaxed it. r²SCAN at 500 eV (PAW, Γ point, dipole correction) then relaxed it for up to 12 steps, towards 0.12 eV/Å. Atoms tagged 0 stayed where the potentials put them, and those tagged 2 moved as one body. The undoped stacks' and crystalline oxides' values were calculated beforehand in the DFT code, with the same PAW files. A threshold shift is the vacuum step of a blank, which is the same stack with a layer of HfO₂, less this stack's. The blank's layer has as many cations as this one. What HSE06 adds to the blank is taken from a blank with eight. No cell was tested for whether bonds still join the silica to the hafnia.", "check_against_measurements": "At this dose the method failed its check. With La, Al and Y, mean shifts from the blank were 0.37 V off, where predicting no shift gives 0.29, though the three came out in the measured order. From the stack with no layer, which wasn't the check's zero, they were 0.20 V off. The measured values were interpolated or scaled from other doses, and the other elements and quantities are unchecked at this one. Measured with La alone, in other stacks: −55 mV for each 10¹⁴/cm² (Suarez-Segovia et al., IEEE Electron Device Letters), and −0.35 V from a cap of unknown dose (Sato et al., VLSI Symposium 2008). No measured shift was compared for Na.", "limits": "There is no silicon channel, gate metal or fixed charge, and the layer was put at the interface by hand. The potentials have no explicit long-range electrostatics. PET-MAD's energies favour large dipoles more than r²SCAN's do, so it probably exaggerates differences between layers. The slab's free faces can set its gap. The melt's height is fixed by an assumed volume for each oxide, which the added thickness mostly repeats.", "note": "This is one small glass. Its step scatters from glass to glass by 0.6 to 1.2 V, depending on the layer, so only the mean of many is a prediction. A state's shares are as the DFT code divides it among the atoms, and another division would give other shares.", "zero_of_the_shifts": "The blank only adds HfO₂ to HfO₂, which should shift nothing, yet its vacuum step lies 0.41 ± 0.05 V from that of the stack with no layer, for an unknown cause. So the zero of these shifts is unsure by about that much, and those from the blank were mostly more negative than the measured ones.", "threshold_shift_of_all_cells_V": {"mean": -1.613, "standard_error": 0.081, "cells": 126, "mean_from_the_stack_with_no_layer": -1.198}, "r2SCAN": {"vacuum_step_hafnia_less_silica_eV": -1.017, "slab_gap_eV": 3.994, "highest_filled_state_shares": {"O": 0.94, "Si": 0.01, "Hf": 0.03, "La": 0.02, "Na": 0.0}, "lowest_empty_state_shares": {"O": 0.41, "Si": 0.0, "Hf": 0.5, "La": 0.08, "Na": 0.0}, "threshold_shift_V": -0.738, "largest_force_left_eV_per_angstrom": 0.296, "dopants": {"La": {"effective_coordination_number": 5.31, "oxygen_bond_angstrom": 2.402, "share_of_its_oxygens_on_Si": 0.33, "share_of_its_oxygens_on_Hf": 0.67}, "Na": {"effective_coordination_number": 4.63, "oxygen_bond_angstrom": 2.399, "share_of_its_oxygens_on_Si": 0.52, "share_of_its_oxygens_on_Hf": 0.52}}, "Si_O_Si_bridges": 42, "oxygens_on_one_Si": 12, "O_O_bonds": 0}, "structure_from_the_learned_potentials": {"cell_angstrom": [10.5, 10.5, 30.0], "elements": "O Si O Si O O O O O O Si O Si O O O O Si O Si O O O Si O O Si O O O O Si Si Si O O Si O Si O O O O O O O Si Si Si O Si O Si Si O Si O O O O Si O Si Si O O O O O O Si O O Hf O O Hf Hf Hf Hf O Hf O O Hf O Hf Hf Hf Hf O Hf O O O Hf O O Hf Hf O O O O O O O O O O O Hf Hf O O O O O Hf O Hf Hf O Hf Hf O O O Hf O O O O O O O Hf O O O O O O O O La Na Na O O La O O O La Na O O O La O La La Na Na O Na O", "tags": "011100111010010010100100011001100000111000110001110100000111101111111011211212222112122221111221122112222122121211212221211211122221121111121211111111111111111111111111", "positions_angstrom": [[3.092, 1.121, 7.659], [9.914, 8.891, 11.345], [5.521, 5.874, 9.579], [6.243, 10.344, 10.424], [2.183, 6.984, 5.868], [3.866, 6.94, 7.908], [1.719, 2.295, 9.614], [10.116, 8.403, 9.796], [3.215, 1.259, 11.586], [9.058, 6.115, 8.577], [3.284, 10.229, 10.865], [5.565, 9.463, 7.5], [1.804, 0.98, 8.624], [10.28, 6.038, 10.713], [3.583, 2.873, 5.845], [0.832, 9.074, 6.506], [9.012, 2.383, 10.604], [8.568, 6.41, 7.066], [2.089, 10.264, 9.712], [7.041, 9.083, 8.062], [3.903, 4.361, 8.142], [7.568, 5.67, 11.436], [1.005, 6.893, 8.179], [4.42, 4.039, 6.628], [9.868, 6.897, 6.177], [3.279, 9.215, 12.088], [5.282, 1.769, 15.662], [9.535, 0.22, 5.498], [8.294, 2.97, 8.127], [0.666, 1.828, 11.981], [4.674, 10.226, 10.044], [8.001, 0.454, 6.031], [0.483, 0.132, 6.233], [3.167, 1.306, 6.054], [6.786, 10.088, 5.293], [8.024, 4.979, 6.444], [3.443, 5.076, 11.817], [5.083, 4.674, 11.829], [10.488, 5.202, 14.508], [7.524, 7.674, 7.308], [7.779, 2.079, 5.852], [0.487, 0.898, 7.68], [6.99, 9.067, 9.679], [9.666, 5.484, 13.08], [7.997, 10.326, 7.56], [5.934, 3.531, 6.834], [3.774, 6.914, 6.264], [7.756, 2.484, 9.592], [2.013, 2.318, 11.218], [0.594, 8.851, 12.39], [7.532, 3.424, 6.776], [3.749, 1.232, 16.009], [3.947, 5.738, 9.015], [5.308, 9.598, 5.903], [4.627, 8.132, 5.552], [0.841, 7.464, 6.655], [4.285, 0.281, 5.486], [6.855, 1.154, 9.65], [6.014, 0.581, 14.842], [9.297, 10.394, 11.328], [9.593, 1.45, 11.798], [4.343, 5.45, 5.8], [10.308, 6.859, 9.304], [6.265, 5.022, 10.723], [6.72, 3.578, 10.199], [2.566, 3.714, 11.787], [9.542, 5.69, 18.712], [3.066, 5.774, 10.358], [6.382, 10.494, 12.011], [1.712, 0.873, 5.421], [9.063, 6.217, 11.811], [8.875, 1.563, 13.226], [3.655, 3.108, 22.7], [7.155, 8.833, 17.494], [2.491, 3.26, 18.846], [8.855, 8.355, 24.655], [3.394, 6.446, 20.522], [10.152, 3.104, 24.283], [2.241, 8.356, 23.182], [4.904, 3.104, 24.285], [6.376, 10.104, 22.893], [10.174, 1.178, 18.106], [9.0, 2.157, 16.832], [8.904, 6.603, 22.697], [8.801, 10.015, 20.574], [8.855, 1.357, 24.655], [10.152, 6.603, 24.283], [10.153, 10.103, 24.284], [7.489, 1.354, 23.179], [2.49, 10.452, 17.044], [7.615, 3.373, 19.001], [6.684, 1.549, 18.782], [2.573, 8.895, 15.886], [8.904, 10.103, 22.698], [3.606, 8.357, 24.658], [9.047, 4.11, 17.33], [5.955, 2.154, 17.073], [3.606, 4.861, 24.659], [2.24, 4.857, 23.183], [8.844, 3.439, 20.634], [3.162, 10.051, 18.896], [0.796, 4.854, 24.705], [3.606, 1.357, 24.658], [8.856, 4.856, 24.656], [1.127, 6.606, 22.894], [7.668, 5.09, 20.996], [8.906, 3.104, 22.697], [6.049, 8.353, 24.703], [2.481, 1.185, 21.027], [6.377, 3.104, 22.894], [0.784, 9.865, 18.193], [4.903, 10.103, 24.284], [3.585, 2.996, 20.474], [7.632, 8.402, 21.125], [6.048, 1.354, 24.706], [8.278, 9.129, 15.88], [1.126, 3.104, 22.896], [1.127, 10.106, 22.895], [7.49, 4.854, 23.18], [1.14, 1.414, 16.676], [2.239, 1.355, 23.184], [9.098, 6.771, 20.465], [4.851, 7.475, 19.661], [7.489, 8.355, 23.18], [1.504, 9.939, 20.166], [6.019, 7.463, 16.707], [7.783, 1.369, 20.959], [3.655, 10.105, 22.7], [4.903, 6.603, 24.283], [6.376, 6.604, 22.893], [3.655, 6.607, 22.699], [4.635, 4.772, 20.16], [7.981, 7.616, 18.803], [0.798, 8.354, 24.707], [8.409, 0.148, 18.614], [5.951, 10.111, 18.499], [1.003, 4.691, 19.269], [10.155, 2.984, 19.117], [0.659, 4.484, 17.241], [0.798, 1.353, 24.707], [2.569, 8.402, 21.066], [6.048, 4.853, 24.705], [5.094, 3.081, 14.718], [5.134, 1.771, 20.001], [10.42, 0.69, 20.26], [2.09, 7.873, 13.731], [10.185, 2.314, 14.859], [0.791, 7.39, 17.33], [0.471, 6.67, 15.024], [8.786, 7.839, 12.011], [7.803, 10.098, 13.857], [4.13, 5.25, 16.585], [10.266, 8.499, 20.483], [2.086, 6.403, 19.006], [4.827, 9.701, 20.518], [3.832, 7.416, 17.399], [7.24, 4.974, 16.902], [3.252, 5.989, 13.091], [1.12, 4.076, 14.444], [6.313, 5.675, 18.873], [9.218, 4.692, 15.386], [5.755, 5.348, 15.259], [2.54, 3.588, 16.286], [8.798, 6.935, 15.856], [5.627, 2.371, 12.433], [10.218, 4.956, 20.913], [4.09, 0.119, 13.674], [2.307, 4.7, 21.079]]}, "structure_after_r2SCAN": {"cell_angstrom": [10.5, 10.5, 30.0], "elements": "O Si O Si O O O O O O Si O Si O O O O Si O Si O O O Si O O Si O O O O Si Si Si O O Si O Si O O O O O O O Si Si Si O Si O Si Si O Si O O O O Si O Si Si O O O O O O Si O O Hf O O Hf Hf Hf Hf O Hf O O Hf O Hf Hf Hf Hf O Hf O O O Hf O O Hf Hf O O O O O O O O O O O Hf Hf O O O O O Hf O Hf Hf O Hf Hf O O O Hf O O O O O O O Hf O O O O O O O O La Na Na O O La O O O La Na O O O La O La La Na Na O Na O", "tags": "011100111010010010100100011001100000111000110001110100000111101111111011211212222112122221111221122112222122121211212221211211122221121111121211111111111111111111111111", "positions_angstrom": [[3.092, 1.121, 7.659], [9.72, 9.078, 11.114], [5.481, 5.956, 9.614], [6.177, 10.366, 10.397], [2.183, 6.984, 5.868], [3.866, 6.94, 7.908], [1.738, 2.272, 9.625], [10.026, 8.499, 9.608], [3.051, 1.079, 11.646], [9.058, 6.115, 8.577], [3.185, 10.096, 10.844], [5.565, 9.463, 7.5], [1.804, 0.98, 8.624], [10.265, 6.2, 10.718], [3.583, 2.873, 5.845], [0.832, 9.074, 6.506], [8.917, 2.606, 10.609], [8.568, 6.41, 7.066], [2.041, 10.212, 9.644], [7.041, 9.083, 8.062], [3.903, 4.361, 8.142], [7.552, 5.684, 11.441], [1.005, 6.893, 8.179], [4.42, 4.039, 6.628], [9.868, 6.897, 6.177], [3.108, 8.961, 11.95], [4.687, 1.793, 15.447], [9.535, 0.22, 5.498], [8.294, 2.97, 8.127], [0.564, 1.919, 11.948], [4.6, 10.224, 10.053], [8.001, 0.454, 6.031], [0.483, 0.132, 6.233], [3.167, 1.306, 6.054], [6.786, 10.088, 5.293], [8.024, 4.979, 6.444], [3.417, 5.028, 11.784], [5.076, 4.729, 11.854], [10.2, 5.306, 14.526], [7.524, 7.674, 7.308], [7.779, 2.079, 5.852], [0.487, 0.898, 7.68], [6.946, 9.097, 9.666], [9.669, 6.038, 13.098], [7.997, 10.326, 7.56], [5.934, 3.531, 6.834], [3.774, 6.914, 6.264], [7.678, 2.552, 9.582], [1.975, 2.243, 11.235], [0.338, 9.078, 12.234], [7.532, 3.424, 6.776], [3.18, 1.159, 15.718], [3.947, 5.738, 9.015], [5.308, 9.598, 5.903], [4.627, 8.132, 5.552], [0.841, 7.464, 6.655], [4.285, 0.281, 5.486], [6.791, 1.205, 9.663], [5.574, 0.653, 14.729], [9.213, 10.599, 10.96], [9.501, 1.544, 11.68], [4.343, 5.45, 5.8], [10.283, 6.928, 9.266], [6.241, 5.066, 10.721], [6.607, 3.667, 10.056], [2.677, 3.592, 11.769], [8.923, 5.604, 18.237], [3.023, 5.716, 10.336], [6.316, 10.469, 11.981], [1.712, 0.873, 5.421], [8.973, 6.434, 11.732], [8.77, 1.559, 13.094], [2.893, 2.991, 22.28], [6.427, 8.695, 17.117], [1.826, 3.126, 18.482], [8.094, 8.238, 24.234], [2.668, 6.3, 20.106], [9.39, 2.986, 23.862], [1.479, 8.239, 22.761], [4.142, 2.987, 23.864], [5.614, 9.987, 22.472], [9.485, 1.042, 17.671], [8.349, 1.997, 16.338], [8.143, 6.486, 22.276], [8.115, 9.888, 20.17], [8.093, 1.24, 24.234], [9.39, 6.486, 23.862], [9.392, 9.986, 23.863], [6.727, 1.237, 22.758], [1.865, 10.387, 16.652], [6.939, 3.264, 18.551], [5.974, 1.42, 18.507], [2.168, 8.95, 15.377], [8.142, 9.986, 22.277], [2.844, 8.24, 24.237], [8.401, 3.966, 16.885], [5.182, 2.247, 16.906], [2.844, 4.743, 24.238], [1.478, 4.74, 22.762], [8.113, 3.325, 20.215], [2.484, 9.959, 18.521], [0.034, 4.737, 24.284], [2.844, 1.24, 24.237], [8.094, 4.738, 24.235], [0.365, 6.489, 22.473], [6.912, 4.963, 20.553], [8.144, 2.987, 22.276], [5.287, 8.236, 24.282], [1.716, 1.088, 20.63], [5.616, 2.986, 22.473], [0.129, 9.753, 17.768], [4.142, 9.986, 23.863], [2.877, 2.848, 20.122], [6.848, 8.335, 20.681], [5.286, 1.236, 24.285], [7.853, 8.99, 15.762], [0.365, 2.987, 22.475], [0.365, 9.989, 22.474], [6.728, 4.737, 22.759], [0.525, 1.328, 16.314], [1.477, 1.238, 22.762], [8.271, 6.602, 19.999], [4.103, 7.308, 19.189], [6.727, 8.237, 22.759], [0.831, 9.842, 19.755], [5.282, 7.553, 16.038], [7.049, 1.262, 20.531], [2.893, 9.988, 22.278], [4.141, 6.486, 23.862], [5.614, 6.486, 22.472], [2.894, 6.49, 22.278], [3.906, 4.619, 19.848], [7.102, 7.331, 18.364], [0.036, 8.237, 24.286], [7.7, 0.021, 18.228], [5.248, 10.022, 18.104], [0.289, 4.554, 18.865], [9.429, 2.831, 18.705], [0.015, 4.208, 16.848], [0.036, 1.236, 24.286], [1.826, 8.262, 20.639], [5.286, 4.736, 24.284], [4.474, 3.087, 14.493], [4.418, 1.602, 19.715], [9.718, 0.552, 19.83], [1.54, 7.682, 13.494], [9.961, 2.48, 14.62], [-0.173, 7.478, 17.388], [0.141, 6.672, 15.284], [8.574, 8.028, 11.722], [7.556, 10.318, 13.936], [3.733, 5.177, 16.498], [9.482, 8.33, 19.973], [1.385, 6.241, 18.581], [4.16, 9.491, 20.121], [3.074, 7.336, 16.973], [6.711, 4.973, 16.362], [3.153, 5.933, 13.062], [0.882, 4.271, 14.225], [5.456, 5.381, 18.308], [8.801, 4.603, 14.971], [5.098, 5.414, 14.791], [2.116, 3.532, 16.096], [8.184, 6.758, 15.698], [5.069, 2.171, 12.41], [9.455, 4.83, 20.476], [3.782, -0.475, 13.867], [1.541, 4.578, 20.67]]}, "run_times": ["melt and quench of 2 cells with the learned potential PET-MAD, 64 runs (168 atoms): 3,001 to 10,819 s each on 4 vCPUs (AMD EPYC, Intel Xeon).", "r²SCAN relaxation, 126 runs (168 atoms): 140 to 1,086 s each on 16 vCPUs (AMD EPYC, Intel Xeon).", "HSE06 single point, 4 runs (168 atoms): 629 to 934 s each on 16 vCPUs (AMD EPYC, Intel Xeon)."]}